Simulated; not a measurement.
{"formula": "Ca2ZnSi2O7", "space_group": "P-42_1m", "property": "the electronic and static permittivities, Born charges and optical vibrations at Γ", "method": {"name": "the dielectric response, starting from the crystal as relaxed in revPBE+D3", "program": "our DFT code", "run_in": "revPBE+D3", "as_run": ["Our DFT code calculated the response to a field and the vibrations at Γ by perturbation theory in revPBE+D3, for the relaxed crystal."], "by_quantity": ["birefringence: revPBE+D3, of the electrons alone, at long wavelengths; in size", "refractive index: revPBE+D3, of the electrons alone, at long wavelengths"], "in_general": "Perturbation theory gives the electronic permittivity and, except in most magnets, the Born charges. Where it can't take the ground state's functional, another stands in. Harmonic vibrations give the ions' part. Against measurements, r²SCAN's electronic permittivity was typically 5% off (HSE06's 2%), at worst 31% high or 66% low, and the top frequency 3%. Across 120 crystals, r²SCAN's static permittivity was typically 4% off below 20, and 21% above. Our DFT code gives the electrons' response and force constants. A repeat uses VASP. Our own scripts take slopes where runs give only forces or Berry phases, impose symmetry and sum rules, find the modes, and apply Gonze and Lee's formulas."}, "notes": ["Our DFT code calculated the response to a field and the vibrations at Γ by perturbation theory in revPBE+D3, for the relaxed crystal."], "values": {"electronic_permittivity": 3.04, "static_permittivity": 11.4, "refractive_index": 1.742, "birefringence": 0.009, "lowest_optical_vibration_at_Γ_in_cm⁻¹": 62, "highest_vibration_at_Γ_without_the_longitudinal_shift_in_cm⁻¹": 994, "highest_vibration_at_Γ_with_the_longitudinal_shift_in_cm⁻¹": 1061}, "structure": {"cell": {"a": 7.834, "c": 5.011}, "sites": [["Ca", "4e", 0.1681, 0.6681, 0.497], ["Zn", "2a", 0, 0, 0], ["Si", "4e", 0.3583, 0.8583, 0.0662], ["O", "2c", 0, 0.5, 0.8156], ["O", "4e", 0.3576, 0.8576, 0.7453], ["O", "8f", 0.0825, 0.1845, 0.7756]], "relaxed_in": "revPBE+D3", "starting_structure": "a measured one from the Crystallography Open Database"}, "notes_on_the_results": {"notes": ["Electronic permittivity ε∞, with the ions held: 3.05 in the plane of a and b and 3.01 along c, with a mean of 3.04. Well below the gap and above the vibrations, the mean gives a refractive index of 1.742, and the birefringence is 0.009, with the lower index for a field along c.", "Born charges in e, as means over directions: Ca +2.48 (principal values +2.22, +2.42 and +2.80), Zn +2.02 (principal values +1.64, +2.21 and +2.21), Si +2.83, O1 −1.94 (principal values −2.92, −1.55 and −1.36), O2 −1.75 (principal values −2.21, −1.60 and −1.43), O3 −1.80 (principal values −2.22, −1.69 and −1.49).", "Static permittivity, with the ions free and the cell held: 13.3 in the plane of a and b and 7.82 along c, with a mean of 11.4. Of the 8.41 that the ions add to the mean, 4.03 comes from the vibration at 120 cm⁻¹ (kinetic energy 43% Ca, 32% O and 17% Zn). The lowest vibration that adds 0.1 or more is at 65 cm⁻¹ (52% O, 23% Ca and 18% Zn), and adds 0.19. The polar vibrations' mean frequency, weighted by what each adds and taken over inverse squares, is 144 cm⁻¹.", "Optical vibrations at Γ, without the longitudinal shift, run from 62 to 994 cm⁻¹, and number 69. The lowest one's kinetic energy is 48% O and 48% Ca, and the highest one's 69% O and 31% Si. With the field that a long polar wave brings, the highest frequency in any direction is 1061 cm⁻¹, and that vibration's kinetic energy is 52% O and 48% Si."]}, "run_times": {"this_calculation": ["Our DFT code, revPBE+D3 DFPT Γ-point phonons, permittivity and Born charges with their ground state (24 atoms, 45 k-points, further k-points of its own for the field's response): 34 s on 16 vCPUs (AMD EPYC)."]}}